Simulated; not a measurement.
{"formula": "Na2S2", "space_group": "P-62m", "property": "orbital make-up of the electronic states", "method": {"name": "r²SCAN, with Löwdin's projections of the states", "program": "our DFT code", "known_error": "In our tests on 61 crystals, our DFT code and VASP agreed within 0.05 eV on a centre and 1 point on a share nine times in ten, but another choice of orbitals often changes a share by 10 to 60% of itself, and typically moves a centre by 0.1 eV, or by 0.3 for an early metal's d and 0.7 for a metal's p."}, "notes": ["Our DFT code projects the states on free atoms' orbitals, made orthogonal by Löwdin's method, and our own script averages over energy, so counts and shares are approximate.", "A shell's centre is the mean energy of the middle 80% of its filled states, over all its element's atoms, and its marks are the means around their 10% and 90% points. Its count includes its share of the bonds, so a formally empty shell has one too.", "Energies are from the valence-band top, and states are counted down to −17 eV. A shell may have gaps between its marks, so its centre is a mean and needn't be a level. Weight in a distant band can pull a mark far out, and the centre too.", "The shares of the highest filled and the lowest empty state are means over any states that are degenerate with them. Those within 0.3 eV can differ, since a flatter band nearby can outweigh that state.", "The rest of the states lies in shells that aren't named, such as most elements' outer s, or in no orbital, as between the atoms. Most metals' empty p shells aren't projected on, so their neighbours' counts and shares take in part of that weight.", "The remaining notes are on the crystal's structure and ground state.", "The gap in r²SCAN is typically 20 to 30% too narrow, by our tests."], "structure": {"cell": {"a": 7.587, "c": 5.364}, "sites": [["Na", "3f", 0.3102, 0, 0], ["Na", "3g", 0.644, 0, 0.5], ["S", "2e", 0, 0, 0.3016], ["S", "4h", "1/3", "2/3", 0.1999]], "relaxed_in": "r²SCAN", "starting_structure": "a calculated one from the Materials Project"}, "values": {"filled_shells": {"S 3p": {"electrons_per_atom": 4.8, "centre_eV": -2.67, "lower_mark_eV": -5.4, "upper_mark_eV": -0.6}}, "shares_within_0.3_eV_of_the_valence_band_top_percent": {"S 3p": 98, "the rest": 2}, "shares_within_0.3_eV_of_the_conduction_band_bottom_percent": {"S 3p": 73, "the rest": 27}, "shares_of_the_highest_filled_state_percent": {"S 3p": 99, "the rest": 1}, "shares_of_the_lowest_empty_state_percent": {"S 3p": 65, "the rest": 35}}, "ground_state": {"method": "r²SCAN", "program": "our DFT code", "energy_above_hull_meV_per_atom": 0, "magnetic_order": "none"}, "run_times": {"this_property": ["Our DFT code, r²SCAN single point with density of states (12 atoms, 80 k-points, 891-point k-mesh for the density of states): 19 s on 16 vCPUs (AMD EPYC)."]}}